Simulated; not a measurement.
{"formula": "Y4Sn2N", "space_group": "I4/mmm", "property": "relaxed structure and formation energy", "method": {"name": "r²SCAN", "program": "dft", "known_error": "On alloys and other crystals with few anions or none in our tests, it missed measured formation enthalpies by 0.05 eV per atom and volumes by 1.5% on average. Its competing phases and elements may have used any of our builds. Put on one zero, their energies agreed within 0.13 meV per atom in nine of ten, but about one magnetic run in fifty ended in another state."}, "notes": ["A learned potential took the relaxation's first steps, and DFT finished it. No distortion of lower symmetry was looked for, except any that an order of spins or orbitals brings, so the crystal may be unstable against one.", "The values with spin–orbit coupling rest on a further run, with no atom moved and the spins started along c. All the others leave it out.", "The hull is built from a list of measured and predicted phases of these elements, in the same method. Most of those were relaxed by a learned potential and then loosely by DFT, which in a few left the potential's cell as it was.", "In our tests the cohesive energies of 22 transition metals missed by 0.4 eV per atom on average, and a compound carries its elements' errors in proportion.", "The states at the Fermi level are averaged over about 0.1 eV.", "A label such as Y1 counts that element's sites, in the structure's order.", "The formation energy is relative to hcp Y (ferromagnetic in r²SCAN, unlike the real metal; the moments lower that metal by about 40 meV per Y atom), grey Sn and N₂ molecules.", "Our list of phases has no other structure of this formula, so none was compared."], "caution": "Some of these results are doubtful; see the notes after them.", "structure": {"cell": {"a": 4.681, "c": 16.052}, "sites": [["Y", "4c", 0, 0.5, 0], ["Y", "4e", 0, 0, 0.1617], ["Sn", "4e", 0, 0, 0.3582], ["N", "2a", 0, 0, 0]], "relaxed_in": "r²SCAN", "before_relaxation": {"source": "a calculated one from the Alexandria database", "space_group": "I4/mmm", "cell": {"a": 4.711, "c": 16.02}, "sites": [["Y", "4c", 0, 0.5, 0], ["Y", "4e", 0, 0, 0.1601], ["Sn", "4e", 0, 0, 0.3578], ["N", "2a", 0, 0, 0]]}}, "values": {"formation_energy_eV_per_atom": -1.146, "energy_above_hull_meV_per_atom": 40, "cohesive_energy_eV_per_atom": 5.12, "band_gap_eV": 0.0, "states_at_fermi_level_per_eV_per_atom": 0.75, "unenhanced_sommerfeld_coefficient_mJ_per_K2_per_mol_of_atoms": 1.78, "density_g_per_cm3": 5.73, "volume_Å3_per_atom": 25.12, "magnetic_order": "ferromagnetic", "kind_of_order_is_decided_in_this_method": false, "net_moment_μB_per_formula_unit": 0.59, "formation_energy_with_spin_orbit_eV_per_atom": -1.148, "band_gap_with_spin_orbit_eV": 0.0, "dimensions_of_bonding": 3, "is_polar": false, "nearest_neighbours_Å": {"Y–N": 2.34, "Y–Sn": 3.15}, "neighbours": {"Y1": "2 N at 2.34 Å (180° apart), 4 Sn at 3.26 Å and 8 Y (4 at 3.31 and 4 at 3.50 Å)", "Y2": "1 N at 2.60 Å, 5 Sn (1 at 3.15 and 4 at 3.33 Å) and 4 Y at 3.50 Å", "Sn": "9 Y (1 at 3.15, 4 at 3.26 and 4 at 3.33 Å)", "N": "6 Y (4 at 2.34 and 2 at 2.60 Å) [NY₆ octahedron, uneven bonds]"}, "lowest_mixture_of_other_formulas": [{"formula": "Y5Sn3", "space_group": "P6_3/mcm", "share_of_atoms": 0.381, "formation_energy_eV_per_atom": -0.866, "structure_is_from": "the Materials Project"}, {"formula": "Y4Sn3", "space_group": "I-43d", "share_of_atoms": 0.333, "formation_energy_eV_per_atom": -0.887, "structure_is_by_analogy": true}, {"formula": "YN", "space_group": "Fm-3m", "share_of_atoms": 0.286, "formation_energy_eV_per_atom": -1.959, "structure_is_from": "the Materials Project"}], "energy_above_that_mixture_meV_per_atom": 40}, "notes_on_the_results": {"notes": ["The magnetic order is undecided, since the lowest states are too close to rank with confidence. DFT often gives a metal weak moments that the real one lacks, so this one's may not be real.", "Its states at the Fermi level have no value with spin–orbit coupling, since the ground state and the further runs with it and without it don't all have the same net moment, which may or may not be the coupling's doing."]}, "run_times": {"relaxation_and_ground_state": ["The learned potential PET-MAD, first guess at the structure, which DFT may not use (7 atoms): 13 s on 4 vCPUs (AMD EPYC).", "r²SCAN single point, 12 runs: from 5 s (7 atoms, 243 k-points, light settings) to 25 s (7 atoms, 243 k-points, spin-polarised, light settings) on 4 vCPUs (AMD EPYC), summing to 2.6 min.", "r²SCAN single point (14 atoms, 128 k-points, spin-polarised, light settings): 14 s on 16 vCPUs (AMD EPYC).", "r²SCAN relaxation (7 atoms, 243 k-points, spin-polarised, 5 steps): 16 s on 16 vCPUs (AMD EPYC).", "r²SCAN relaxation (7 atoms, 243 k-points, 4 steps): 13 s on 4 vCPUs (AMD EPYC).", "r²SCAN single point with band energies (7 atoms, 512 k-points, bands at 128 k-points, spin-polarised): 12 s on 16 vCPUs (AMD EPYC).", "r²SCAN single point with density of states (7 atoms, 147 k-points, 1,176-point k-mesh for the density of states, spin-polarised): 12 s on 16 vCPUs (AMD EPYC).", "r²SCAN+SOC single point with density of states (7 atoms, 147 k-points, 1,176-point k-mesh for the density of states): 21 s on 16 vCPUs (AMD EPYC).", "Together these used 32 vCPU-minutes."]}}